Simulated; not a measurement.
{"formula": "BaAg2MnV2O8", "space_group": "P-3", "property": "electronic permittivity and Born charges", "method": {"name": "HSE06 perturbation theory, with the ions held, on the structure from r²SCAN+U (U = 1.7 eV on Mn and 1 eV on V), in its magnetic order", "program": "dft", "known_error": "In our tests of HSE06 on 15 magnetic insulators, beside four in which it gave no value or didn't finish, the electronic permittivity was typically 6% from the measured one, and no crystal's mean error was much over 10%, except in two compounds of Eu, whose values were 20 and 51% too high."}, "notes": ["The indices and the reflectance, at normal incidence, hold well below the gap and above the vibrations, and the polarisability is by Clausius and Mossotti's relation. A single permittivity is a mean over directions, and the single index and the reflectance follow from the mean electronic permittivity. The principal indices are listed lowest first, and the birefringence is their spread.", "Tensors have x along a and y in the plane of a and b, and a Born tensor is that of the atom at its site's listed position, with a row for each direction of the field. An element's sites are numbered in the structure's order.", "The structure's stability wasn't tested in HSE06.", "The remaining notes are on the crystal's structure and ground state.", "In our tests on oxides, the gap in r²SCAN with a U missed measured ones by 0.5 eV on average, and was about as often too wide as too narrow.", "r²SCAN+U can choose the wrong magnetic order, or give one to a crystal that really has none."], "caution": "The crystal's structure or ground state is in some doubt; see the notes after the results.", "values": {"electronic_permittivity": 4.25, "refractive_index": 2.06, "principal_refractive_indices": [2.052, 2.066, 2.066], "birefringence": 0.014, "reflectance_below_the_gap": 0.12, "electronic_polarisability_Å3_per_formula_unit": 24.2, "electronic_permittivity_tensor": [[4.27, 0, 0], [0, 4.27, 0], [0, 0, 4.21]], "born_charges_e": [{"site": "Ag", "mean": 1.28, "tensor": [[1.3, -0.18, 0], [0.18, 1.3, 0], [0, 0, 1.25]]}, {"site": "Ba", "mean": 2.82, "tensor": [[2.83, 0.12, 0], [-0.12, 2.83, 0], [0, 0, 2.79]]}, {"site": "Mn", "mean": 2.9, "tensor": [[2.94, 0.39, 0], [-0.39, 2.94, 0], [0, 0, 2.81]]}, {"site": "V", "mean": 3.95, "tensor": [[4.01, 0.1, 0], [-0.1, 4.01, 0], [0, 0, 3.83]]}, {"site": "O1", "mean": -1.79, "tensor": [[-0.96, 0.03, 0], [-0.03, -0.96, 0], [0, 0, -3.44]]}, {"site": "O2", "mean": -2.1, "tensor": [[-1.52, -0.65, -0.21], [-0.51, -3.29, -0.68], [-0.1, -0.59, -1.48]]}]}, "structure": {"cell": {"a": 5.557, "c": 7.286}, "sites": [["Ag", "2d", "1/3", "2/3", 0.3183], ["Ba", "1a", 0, 0, 0], ["Mn", "1b", 0, 0, 0.5], ["V", "2d", "1/3", "2/3", 0.7548], ["O", "2d", "1/3", "2/3", 0.9848], ["O", "6g", 0.0866, 0.3366, 0.6821]], "relaxed_in": "r²SCAN+U (U = 1.7 eV on Mn and 1 eV on V)", "starting_structure": "a measured one from the Crystallography Open Database"}, "ground_state": {"method": "r²SCAN+U", "program": "dft", "energy_above_hull_meV_per_atom": 8, "magnetic_order": "ferromagnetic", "kind_of_order_is_decided_in_this_method": false}, "notes_on_the_results": {"notes": ["The remaining notes are on the crystal's structure and ground state.", "The magnetic order is undecided, since the lowest states are too close to rank with confidence.", "The gap depends on the order: in r²SCAN+U and on the same k-points, another state, with opposed spins and no net moment, has a gap that is 0.06 eV wider."]}, "run_times": {"this_property": ["HSE06 single point (14 atoms, 24 k-points, spin-polarised): 23 s on 16 vCPUs (AMD EPYC).", "HSE06 DFPT permittivity and Born charges with their ground state (14 atoms, 24 k-points, spin-polarised): 6.8 min on 16 vCPUs (AMD EPYC).", "Together these used 1.9 vCPU-hours."]}}